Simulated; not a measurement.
{"formula": "CrNi", "space_group": "P4/mmm", "property": "Bader charges", "method": {"name": "r²SCAN, with Bader's analysis of the density", "program": "our DFT code", "known_error": "In our tests on over 100 crystals, our DFT code's and VASP's mean charges of an element differed by 0.01 e in the median, and by about 0.3 e at most, in perchlorates, where our DFT code's match a calculation with all the electrons."}, "notes": ["A Bader charge is not an oxidation state: in a salt it's usually smaller, and in an alloy it also counts how the atoms share the space.", "Our own script averages the atoms' charges, and gives any maximum of the density on a bond between two like atoms of a non-metal or metalloid to those atoms.", "Electrons between the atoms, as in an electride, count as an atom's unless the density has a maximum there.", "The remaining notes are on the crystal's structure and ground state.", "r²SCAN puts the magnetic metals Cr, Fe and Co too low in energy beside many of their compounds, so one that has been made can seem unstable, most of all where that element is among its competing phases.", "r²SCAN can give a metal moments that are too large, or that the real one lacks, and can choose the wrong order.", "r²SCAN's large moments on Cr made several metals' volumes over 5% too large in our tests."], "structure": {"cell": {"a": 2.515, "c": 3.683}, "sites": [["Cr", "1a", 0, 0, 0], ["Ni", "1d", 0.5, 0.5, 0.5]], "relaxed_in": "r²SCAN", "starting_structure": "a calculated one from the Open Quantum Materials Database"}, "values": {"mean_charges_e": {"Cr": 0.58, "Ni": -0.58}, "mean_basin_volumes_Å3": {"Cr": 10.6, "Ni": 12.7}}, "ground_state": {"method": "r²SCAN", "program": "our DFT code", "energy_above_hull_meV_per_atom": 3, "magnetic_order": "ferrimagnetic"}, "run_times": {"this_property": ["Our DFT code, r²SCAN single point with Bader charges (4 atoms, 4,394 k-points, spin-polarised): 84 s on 4 vCPUs (AMD EPYC)."]}}